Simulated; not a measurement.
{"formula": "Y12Cu5Sn", "space_group": "Immm", "property": "electric field gradients and quadrupole couplings", "method": {"name": "r²SCAN", "program": "dft", "known_error": "In our tests on 74 crystals, none a known magnet or with a U, 83 quadrupole couplings lay typically 10% from the measured ones, but small ones can be far off, and in four salts with nearly degenerate d orbitals Fe's Mössbauer splittings were mostly 1.6 to 3 times too large."}, "notes": ["The gradients are for atoms at rest. Vzz is the tensor's principal value of largest size. A coupling is the size of eQVzz/h, for the isotope's tabulated quadrupole moment Q (Stone, IAEA, INDC(NDS)-0833, 2021). A site's number counts its element's sites in the structure's order.", "Spin–orbit coupling is left out, which can move the gradients at and beside Sn. In our tests it moved some heavy elements' by next to nothing, and Bi's in Bi₂Se₃ by over half.", "The gradients are those of the magnetic state, whose order, uneven filling of the orbitals or slight distortion can give a site a gradient or an asymmetry that the structure's symmetry forbids. Where it makes a site's atoms differ, the largest is given. An NQR line leaves out the hyperfine field of that order, which would split it."], "caution": "Some of these results are doubtful; see the notes after them.", "structure": {"cell": {"a": 9.491, "b": 9.719, "c": 10.139}, "sites": [["Y", "8l", 0, 0.1928, 0.2211], ["Y", "8m", 0.3039, 0, 0.3211], ["Y", "8n", 0.2857, 0.1801, 0], ["Cu", "2a", 0, 0, 0], ["Cu", "4g", 0, 0.3623, 0], ["Cu", "4j", 0.5, 0, 0.1206], ["Sn", "2c", 0.5, 0.5, 0]], "relaxed_in": "r²SCAN", "starting_structure": "a calculated one from the Alexandria database"}, "values": {"sites": {"Y1": {"Vzz_1e21_V_per_m2": -4.09, "asymmetry": 0.95}, "Y2": {"Vzz_1e21_V_per_m2": 1.05, "asymmetry": 0.94}, "Y3": {"Vzz_1e21_V_per_m2": -7.15, "asymmetry": 0.4}, "Cu1": {"Vzz_1e21_V_per_m2": -3.22, "asymmetry": 0.38, "Vzz_axis": "along a", "isotope": "63Cu", "quadrupole_coupling_size_MHz": 17.1, "highest_NQR_line_MHz": 8.76}, "Cu2": {"Vzz_1e21_V_per_m2": 5.01, "asymmetry": 0.76, "Vzz_axis": "along c", "isotope": "63Cu", "quadrupole_coupling_size_MHz": 26.7, "highest_NQR_line_MHz": 14.6}, "Cu3": {"Vzz_1e21_V_per_m2": -5.47, "asymmetry": 0.48, "Vzz_axis": "along b", "isotope": "63Cu", "quadrupole_coupling_size_MHz": 29.1, "highest_NQR_line_MHz": 15.1}, "Sn": {"Vzz_1e21_V_per_m2": 5.02, "asymmetry": 0.74}}}, "ground_state": {"method": "r²SCAN", "program": "dft", "energy_above_hull_meV_per_atom": 17, "magnetic_order": "ferromagnetic", "kind_of_order_is_decided_in_this_method": false}, "notes_on_the_results": {"notes": ["By Löwdin's projections, Cu1's d orbitals hold 9.70 electrons, and dxy + dx²−y² − (dxz + dyz)/2 − dz² is −0.01, with z along the axis of Vzz; Cu2's d orbitals hold 9.66 electrons, and dxy + dx²−y² − (dxz + dyz)/2 − dz² is +0.02, with z along the axis of Vzz; Cu3's d orbitals hold 9.67 electrons, and dxy + dx²−y² − (dxz + dyz)/2 − dz² is −0.02, with z along the axis of Vzz. These counts move charge from anions to cations, so they compare only between sites with like neighbours, and to about 0.03 electron. A positive imbalance makes Vzz more positive, but uneven p orbitals, which aren't counted, often outweigh it.", "At Y1, Y2, Y3 and Sn, a coarser mesh of k-points may change the gradient by up to a quarter, or by 0.04 × 10²¹ V/m² where it is small.", "Where the asymmetry is near 1, Vzz's sign and axis say little.", "The remaining notes are on the crystal's structure and ground state.", "DFT often gives a metal weak moments that the real one lacks, so this one's may not be real."]}, "run_times": {"this_property": ["r²SCAN single point with electric field gradients, 2 runs (18 atoms, spin-polarised): 1.7 min (192 k-points) and 3.1 min (500 k-points) on 16 vCPUs (AMD EPYC).", "r²SCAN single point (18 atoms, 192 k-points, spin-polarised): 1.8 min on 16 vCPUs (AMD EPYC).", "Together these used 1.8 vCPU-hours."]}}